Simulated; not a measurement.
{"formula": "Mg2Ni3Si", "space_group": "R-3m", "property": "band gap", "method": {"name": "HSE06, without phonons or spin–orbit coupling", "program": "dft", "known_error": "In our tests HSE06 closed several narrow gaps, of up to 0.3 eV, and an optical one of 0.75 eV. A zero can also be false where the real crystal has a lower symmetry."}, "values": {"band_gap_eV": 0.0}, "structure": {"cell": {"a": 4.947, "c": 10.98}, "sites": [["Mg", "6c", 0, 0, 0.3747], ["Ni", "9d", 0.5, 0, 0.5], ["Si", "3a", 0, 0, 0]], "relaxed_in": "r²SCAN", "starting_structure": "a calculated one from the Materials Project"}, "ground_state": {"method": "r²SCAN", "program": "dft", "energy_above_hull_meV_per_atom": 0, "band_gap_eV": 0.0, "magnetic_order": "none"}, "run_times": {"this_property": ["HSE06 single point with band energies (6 atoms, 6×6×6 k-mesh, bands at 10 k-points): 87 s on 16 vCPUs (Intel Xeon)."]}}